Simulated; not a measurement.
{"formula": "BaCu4S3", "space_group": "Cmcm", "property": "point defect", "of": {"defect": "Co on Cu's site", "site": ["Cu", "8f", 0, 0.5026, 0.1267]}, "method": {"name": "r²SCAN supercell at one k-point, searched from several starting structures in PBEsol, corrected for its size, and set against HSE06's band edges", "program": "VASP 6.6.1, with our DFT code for the band edges and the permittivity, and pydefect 0.10.1 for the correction", "known_error": "Twenty-nine levels of Ti to Cu, nearly all in tetrahedral semiconductors, were 0.2 eV from measured ones on average, but both in gaps of over 3.5 eV were 0.8 too high; formation energies were 0.5 eV off for Schottky and Frenkel pairs, nearly all in halides, and a like calculation of neutral oxygen vacancies was 0.8 eV off."}, "notes": ["Where Co has a partly filled d or f shell, its levels are less sure, since r²SCAN misplaces such a shell.", "The remaining notes are on the crystal's structure and ground state.", "r²SCAN puts Cu's and Ag's filled d levels too high, so such a compound's gap is typically 0.6 to 1.1 eV too narrow, and can close."], "caution": "Some of these results are doubtful; see the notes after them.", "values": {"host_band_gap_eV": 0.88, "stable_charges": [1, 0], "transition_levels": [{"charges": "+1/0", "above_valence_band_eV": 0.47, "below_conduction_band_eV": 0.41}], "formation_energy_with_fermi_level_at_valence_band_top_eV": {"+1": 0.19, "0": 0.66, "-1": 2.23}, "formation_energy_with_fermi_level_in_mid_gap_eV": 0.63, "growth_for_these_energies": {"favours_the_defect": "most", "chemical_potentials_from_elements_at_0_K_eV": {"Co": -0.35, "Cu": 0.0}, "in_equilibrium_with": ["the phases into which the crystal would decompose, in its place", "elemental Cu", "solid BaCu₃S₃ from Alexandria", "solid BaCu₂S₂ from our own calculations", "solid CuCo₂S₄ from the Materials Project"]}, "unpaired_electrons": {"+1": 3, "0": 2}}, "structure": {"cell": {"a": 3.93, "b": 14.476, "c": 10.099}, "sites": [["Ba", "4c", 0, 0.2544, 0.25], ["Cu", "8f", 0, 0.092, 0.5218], ["Cu", "8f", 0, 0.5026, 0.1267], ["S", "4c", 0, 0.9422, 0.25], ["S", "8f", 0, 0.3504, 0.5513]], "relaxed_in": "r²SCAN", "starting_structure": "a measured one from the Crystallography Open Database"}, "ground_state": {"method": "r²SCAN", "program": "our DFT code", "energy_above_hull_meV_per_atom": 9, "magnetic_order": "none"}, "notes_on_the_results": {"notes": ["The perfect crystal gains by a distortion that a defect or a carrier set off in another calculation, so it is probably unstable at 0 K, and these numbers are for the undistorted form.", "Charges from +4 to −2 were calculated, in a supercell of 80 atoms whose images lie 10.1 Å apart. There, at one mean-value k-point, away from Γ, VASP relaxed 42 defect structures with PBEsol, and then, with r²SCAN, the best at each charge that the defect held. A relaxation stops, often at its first step in the second functional, once it is predicted to gain under 4 meV more in the first or 8 meV in the second, and that gain is counted. One that runs out of steps may have up to 50 meV left. The size correction (after Kumagai and Oba) uses a static permittivity of 14 to 29 by axis, from our DFT code's perturbation theory with r²SCAN. That functional gives this crystal a direct gap of only 0.46 eV, so the permittivity is a rough one, from a coarse k-mesh that avoids the points of high symmetry. Of two sites it is on the one that is lowest at a charge of +2, by 0.38 eV in PBEsol. Its other charges were started only there, and on another site its levels may differ.", "Aligned by the mean electrostatic potential, HSE06's valence-band top lies 0.63 eV below r²SCAN's, and its conduction-band bottom 0.08 eV above r²SCAN's, whose gap is 0.18 eV with the supercell's settings. Unless it is said below, a deep level stays put while those edges move, so its depth changes by that edge's shift.", "At a charge of +1, with three unpaired electrons and 74% of the atoms' spin on one Co, it has 4 S at 2.32 to 2.41 Å and 4 Cu at 2.50 to 2.67 Å, where Cu had 3 S at 2.26 to 2.48 Å and 4 Cu at 2.49 to 2.62 Å, and lies 0.3 Å off the site. At a charge of 0, with two unpaired electrons and 92% of the atoms' spin on one Co, it has 3 S at 2.25 to 2.45 Å and 6 Cu at 2.52 to 2.71 Å, where Cu had 3 S at 2.26 to 2.48 Å and 6 Cu at 2.49 to 2.79 Å.", "These energies put the crystal 9 meV per atom above its competing phases of other formulas, which is within the functional's error, so it is taken as level with them, which narrows the chemical potentials' range or fixes them.", "At a charge of 0 the defect can capture a hole from the valence-band top, which frees 0.47 eV. Its luminescence isn't settled, since with the atoms held the charge of +1 didn't stay on the defect, so these numbers are only for information. The atoms then move, by 4.8 amu^½ Å in mass-weighted distance, and give 0.10 eV to phonons, so the emission peaks at 0.37 eV. Of that relaxation, 0.03 eV is the correction for the cell's size, mostly for the ions' polarisation beyond it. The motion and its forces are only those within the cell. They relax too little within the cell for the phonons' energy to be told from noise, but by a classical estimate the band is 0.17 eV wide at half its height at 300 K. As it came, that energy is 13 meV, for a Huang–Rhys factor of 7.1, which is only for information. The two states' parabolas cross 0.37 eV up, which is the classical barrier to capture without light. Any error in HSE06's gap passes into these energies.", "With the Fermi level at the valence-band top, the formation energy is 4.06 eV at a charge of −2. By these runs that charge is never stable, and in a larger cell the defect may not keep it.", "The level (+1/0) lies inside r²SCAN's own valence band, and would leave the gap if it moved with that edge to HSE06's. Only the nearest neighbours are listed, so longer bonds may be left out."]}, "run_times": {"this_property": ["Our DFT code, r²SCAN single point (16 atoms, 48 k-points): 18 s on 4 vCPUs (AMD EPYC).", "Our DFT code, HSE06 single point with band energies (16 atoms, 81 k-points, bands at 1 k-point): 3.9 min on 16 vCPUs (AMD EPYC).", "Our DFT code, HSE06 single point (16 atoms, 81 k-points): 3.2 min on 16 vCPUs (AMD EPYC).", "Our DFT code, r²SCAN single point with band energies (16 atoms, 81 k-points, bands at 4 k-points): 20 s on 4 vCPUs (AMD EPYC).", "Our DFT code, r²SCAN DFPT permittivity and Born charges with their ground state (16 atoms, 48 k-points): 6.2 min on 16 vCPUs (AMD EPYC).", "Our DFT code, r²SCAN DFPT Γ-point phonons with their ground state (16 atoms, 48 k-points): 50 min on 16 vCPUs (AMD EPYC).", "pydefect, finite-size charge corrections, 44 runs: 2 to 5 s each on 4 vCPUs (AMD EPYC), summing to 2.2 min.", "Its runs, timed or not, include those on the perfect crystal, and any on an element, but not those behind its hull of competing phases."]}}